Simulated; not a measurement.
{"formula": "BaSr2As", "space_group": "R3m", "property": "plasma frequency and Fermi velocity", "method": {"name": "r²SCAN+rVV10", "program": "The DFT code and BoltzTraP2 26.3.1", "known_error": "In our tests on 28 metals, its plasma frequencies missed the measured ones by 13% in the median and were mostly too high, most of all in the magnets Fe and FeSn, at 1.7 and 2.6 times the measured."}, "notes": ["BoltzTraP2 interpolated the bands from 1169 irreducible k-points. The sums over the Fermi surface are at 300 K, without spin–orbit coupling. The plasma frequency is Drude's, unscreened. All electrons are taken to have one mean free path λ, which isn't calculated. Correlations that make electrons heavier are left out.", "These are the figures of the magnetic order that is given, and can change much with that order."], "caution": "Some of these results are doubtful; see the notes after them.", "structure": {"cell": {"a": 4.582, "c": 32.136}, "sites": [["Ba", "3a", 0, 0, 0], ["Sr", "3a", 0, 0, 0.2197], ["Sr", "3a", 0, 0, 0.4553], ["As", "3a", 0, 0, 0.8381]], "relaxed_in": "r²SCAN+rVV10", "starting_structure": "a calculated one from the Alexandria database"}, "values": {"plasma_frequency_eV": 0.39, "rms_fermi_velocity_1e5_m_per_s": 2.61, "resistivity_times_mean_free_path_1e-16_ohm_m2": 883, "lowest_plasma_frequency_eV": 0.28, "highest_plasma_frequency_eV": 0.44, "resistivity_times_mean_free_path_along_best_axis_1e-16_ohm_m2": 735, "resistivity_times_mean_free_path_along_worst_axis_1e-16_ohm_m2": null}, "ground_state": {"method": "r²SCAN+rVV10", "program": "dft", "energy_above_hull_meV_per_atom": 77, "magnetic_order": "antiferromagnetic"}, "notes_on_the_results": {"notes": ["The plasma frequency is 0.44 eV in the ab plane and 0.28 along c, with a root mean square of 0.39. On their own k-mesh, these sums have 0.042 states per eV and atom at the Fermi level.", "The resistivity times λ is 735 × 10⁻¹⁶ Ω m² in the ab plane and 1500 along c, with a harmonic mean of 883. A product of over 999 isn't given as a value, since it is only rough, and the k-mesh's noise can make it far too low.", "In this method it has few carriers, whose number rests on a slight overlap of the bands, so these figures are only rough.", "The remaining notes are on the crystal's structure and ground state.", "DFT often gives a metal weak moments that the real one lacks, so this one's may not be real.", "The ground state's bands, in r²SCAN+rVV10, touch or overlap only slightly, and that functional can close a real gap."]}, "run_times": {"this_property": ["r²SCAN+rVV10 single point with band energies, 9 runs (8 atoms, 675 k-points, spin-polarised): from 52 s (bands at 28 k-points) to 2.2 min (bands at 1,169 k-points) on 16 vCPUs, summing to 13 min.", "BoltzTraP2, band interpolation and Boltzmann transport, 5 runs (8 atoms, 10 bands): from 3 s (28 irreducible k-points) to 11 s (1,169 irreducible k-points) on 4 vCPUs (AMD EPYC), summing to 24 s.", "Together these used 3.4 vCPU-hours."]}}